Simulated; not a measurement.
{"formula": "WCrAl", "space_group": "P3m1", "property": "magnetocrystalline anisotropy and orbital moments", "method": {"name": "r²SCAN with spin–orbit coupling, in the projected form, by second variation, summed by tetrahedra", "program": "dft", "known_error": "On 20 ferromagnetic metals in our tests, given their measured structures and orders, it had the measured easy direction for 16 and the anisotropy constant within a factor of two for 10, but another order can reverse its sign. r²SCAN has no unique form for spins that can tilt. On 60 random magnets with small cells, in the DFT code but with smearing, older PAW data and coarser k-meshes, the spin–orbit part in its multicollinear form, which we trust less, differed from the projected form's by a median of 21%, and had the other sign for 6. In the projected form, second variation came within 10% of self-consistent runs for 56 of the 58 of those that had both."}, "notes": ["The anisotropy is for 0 K, and includes the dipolar energy. We haven't tested the orbital moments against measurements.", "The remaining notes are on the crystal's structure and ground state.", "r²SCAN puts the magnetic metals Cr, Fe and Co too low in energy beside many of their compounds, so one that has been made can seem unstable, most of all where that element is among its competing phases.", "r²SCAN can give a metal moments that are too large, or that the real one lacks, and can choose the wrong order."], "caution": "Some of these results are doubtful; see the notes after them.", "structure": {"cell": {"a": 4.304, "c": 2.677}, "sites": [["W", "1a", 0, 0, 0], ["Cr", "1b", "1/3", "2/3", 0.2559], ["Al", "1c", "2/3", "1/3", 0.5881]], "relaxed_in": "r²SCAN", "starting_structure": "a calculated one from the Alexandria database"}, "values": {"anisotropy_constant_MJ_per_m3": 0.01, "anisotropy_energy_meV_per_magnetic_atom": 0.0028, "easy_axis": "c", "direction_is_clear_of_the_k_point_error": false, "orbital_moments_μB": {"spins along c": {"W": 0.0, "Cr": 0.001}, "spins along a": {"W": -0.022, "Cr": -0.021}}}, "ground_state": {"method": "r²SCAN", "program": "dft", "energy_above_hull_meV_per_atom": 136, "magnetic_order": "antiferromagnetic"}, "notes_on_the_results": {"notes": ["In the calculated order, spins are opposed in all of the Cr–Cr pairs at 2.68 Å. The real crystal's pattern can be another.", "Spin–orbit coupling is added to the collinear state by second variation. In r²SCAN the spin moments within atomic spheres are W ±0.59, Cr ±2.04 μB. The magnetic atoms are taken to be those of Cr.", "The easy axis comes out as c. Spins at right angles to it, along a, cost 0.0028 meV per magnetic atom more, so K = 0.0105 MJ/m³, to within about 0.0353 from the k-points and how they are summed. K is too near its error, so which direction is easier isn't settled.", "In meV per magnetic atom, the energy along a less that along c is made of +0.0096 from spin–orbit coupling in second variation with smearing, +0.0189 from removing the smearing and −0.0257 from the dipolar fields between the atoms (without a sample's shape). Half the change in each element's spin–orbit energy is W −0.2599, Cr +0.2401, Al −0.0011. That splits what two elements cause together equally between them, and would add up to the first part if second order were exact. The shares leave out what removing the smearing adds, so they are at best a rough guide to which element causes the anisotropy.", "Orbital moments are means over a site's atoms, projected on orthogonalised (Löwdin) atomic orbitals, in second variation, and positive where parallel to the atom's spin.", "The elements' parts nearly cancel, so second variation may be far off a self-consistent result.", "The dipolar part is summed over the spin density of the run without spin–orbit coupling. It leaves out each atom's field on itself, taking an atom to be all the points that lie nearest to it. With touching spheres as the atoms, it would be −0.0252 meV per magnetic atom, in place of −0.0257.", "In its projected form, r²SCAN sees the spin density only along the direction that is being tested, so a tilt of the spins away from that direction has no exchange field.", "By the DFT code's own check, second variation's spin–orbit part may be off even in sign, through terms of higher order in the coupling or too coarse a k-mesh.", "The finest k-mesh has 14,175 points. The directions' energies are summed on it by tetrahedra, which have no smearing but converge more slowly with the k-mesh. The density, the spin and orbital moments and the elements' shares have a Gaussian smearing of 0.1 eV. The PAW data and the cutoff, of 528 eV, are the defaults of the DFT code."]}, "run_times": {"this_property": ["r²SCAN single point (6 atoms, 525 k-points, spin-polarised): 13 s on 4 vCPUs (Intel Xeon).", "NumPy and SciPy, dipolar sum over the spin density: 2 s on 4 vCPUs (Intel Xeon).", "r²SCAN single point with force-theorem magnetic anisotropy, continued from the converged state, 2 runs (6 atoms, 525 k-points, spin-polarised): 2.3 min (4,200-point k-mesh for the non-self-consistent bands) and 4.5 min (14,175-point k-mesh for the non-self-consistent bands) on 4 vCPUs (Intel Xeon).", "Together these used 28 vCPU-minutes."]}}